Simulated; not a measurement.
{"formula": "C10H4F2I2N2", "space_group": "C2/c", "property": "relaxed structure and formation energy", "method": {"name": "r²SCAN+rVV10", "program": "dft", "known_error": "On molecular and organic crystals with hydrogen in our tests, none with a Hubbard U, it put 14 formation energies 0.1 eV per atom below their measured enthalpies, and made volumes 5% too small, on average. Its competing phases and elements may have used any of our builds. Put on one zero, their energies agreed within 0.13 meV per atom in nine of ten, but about one magnetic run in fifty ended in another state."}, "notes": ["The values with spin–orbit coupling rest on a further run, with no atom moved. All the others leave it out.", "The hull is built from a list of measured and predicted phases of these elements, in the same method. Most of those were relaxed by a learned potential and then loosely by DFT, which in a few left the potential's cell as it was.", "The formation energy leaves out zero-point energy, which matters with so much hydrogen.", "The cohesive energy is relative to free atoms, and not to free molecules.", "An organic compound can lie far above the hull and still keep, since its bonds change only over high barriers.", "The groups are judged by their atoms' distances, and leave out bonds to metals.", "A label such as C1 counts that element's sites, in the structure's order.", "The formation energy is relative to graphite, H₂ molecules, N₂ molecules, solid I₂ and F₂ molecules.", "Our list of phases has no other structure of this formula, so none was compared.", "In a crystal of molecules, the gap in r²SCAN+rVV10 was typically 35 to 45% narrower than by G₀W₀ in our tests."], "structure": {"cell": {"a": 10.645, "b": 11.509, "c": 9.652, "beta": 106.67}, "sites": [["C", "8f", 0.0184, 0.2211, 0.427], ["C", "8f", 0.0198, 0.3042, 0.1828], ["C", "8f", 0.0287, 0.2284, 0.9526], ["C", "8f", 0.0981, 0.3935, 0.1551], ["C", "8f", 0.1107, 0.3193, 0.9433], ["H", "8f", 0.0016, 0.1635, 0.8683], ["H", "8f", 0.1507, 0.3271, 0.8521], ["N", "8f", 0.1442, 0.4029, 0.0438], ["I", "8f", 0.1555, 0.0909, 0.4255], ["F", "8f", 0.1307, 0.48, 0.2511]], "relaxed_in": "r²SCAN+rVV10", "before_relaxation": {"source": "a measured one from the Crystallography Open Database", "space_group": "P-1", "cell": {"a": 7.897, "b": 7.928, "c": 9.853, "alpha": 99.61, "beta": 102.28, "gamma": 92.55}, "sites": [["C", "2i", 0.0035, 0.2817, 0.3436], ["C", "2i", 0.0718, 0.2076, 0.5581], ["C", "2i", 0.1711, 0.2772, 0.3209], ["C", "2i", 0.2006, 0.4853, 0.1615], ["C", "2i", 0.21, 0.3177, 0.1883], ["C", "2i", 0.2435, 0.2026, 0.5528], ["C", "2i", 0.255, 0.2001, 0.0828], ["C", "2i", 0.286, 0.4267, 0.9558], ["C", "2i", 0.2949, 0.2391, 0.4332], ["C", "2i", 0.2947, 0.2556, 0.965], ["H", "2i", 0.0375, 0.1806, 0.6392], ["H", "2i", 0.3157, 0.4647, 0.8767], ["H", "2i", 0.3261, 0.1746, 0.6293], ["H", "2i", 0.3271, 0.177, 0.8928], ["N", "2i", 0.0506, 0.751, 0.5458], ["N", "2i", 0.2376, 0.542, 0.0534], ["I", "2i", 0.2518, 0.937, 0.0889], ["I", "2i", 0.4399, 0.755, 0.569], ["F", "2i", 0.1204, 0.6746, 0.7584], ["F", "2i", 0.1491, 0.6019, 0.2553]]}}, "values": {"formation_energy_eV_per_atom": -0.094, "energy_above_hull_meV_per_atom": 340, "cohesive_energy_eV_per_atom": 5.13, "band_gap_eV": 3.4, "gap_is_direct": false, "least_direct_gap_eV": 3.45, "density_g_per_cm3": 2.6, "volume_Å3_per_atom": 14.16, "magnetic_order": "none", "formation_energy_with_spin_orbit_eV_per_atom": -0.092, "band_gap_with_spin_orbit_eV": 3.31, "least_direct_gap_with_spin_orbit_eV": 3.34, "covalent_groups_of_non_metals_per_formula_unit": {"C10H4F2I2N2": 1}, "dimensions_of_bonding": 0, "is_polar": false, "nearest_neighbours_Å": {"C–H": 1.08, "C–N": 1.31, "C–F": 1.34, "C–C": 1.38, "C–I": 2.09}, "neighbours": {"C1": "2 C at 1.39 and 1.40 Å (120° apart) and 1 I at 2.09 Å", "C2": "3 C (2 at 1.40 and 1 at 1.47 Å)", "C3": "1 H at 1.08 Å and 2 C at 1.38 and 1.39 Å (C–C–C 119°)", "C4": "1 N at 1.31 Å, 1 F at 1.34 Å and 1 C at 1.40 Å", "C5": "1 H at 1.09 Å, 1 N at 1.34 Å and 1 C at 1.38 Å (N–C–C 123°)", "H1 and H2": "1 C at 1.08 to 1.09 Å", "N": "2 C at 1.31 and 1.34 Å (117° apart)", "I": "1 C at 2.09 Å", "F": "1 C at 1.34 Å"}, "lowest_mixture_of_other_formulas": [{"formula": "C", "share_of_atoms": 0.5}, {"formula": "NH4(HF)3F", "space_group": "R3c", "share_of_atoms": 0.2, "formation_energy_eV_per_atom": -1.365, "structure_is_from": "the Materials Project"}, {"formula": "NH4HF2", "space_group": "Pmna", "share_of_atoms": 0.133, "formation_energy_eV_per_atom": -1.183, "structure_is_from": "the Materials Project"}, {"formula": "I2", "share_of_atoms": 0.1}, {"formula": "N2", "space_group": "P4_2/mnm", "share_of_atoms": 0.067, "formation_energy_eV_per_atom": -0.047, "structure_is_from": "the Materials Project"}], "energy_above_that_mixture_meV_per_atom": 340}, "measured": ["The calculation began from the structure of COD 1502964 (Getmanenko et al., Organic letters, 2010, doi:10.1021/ol1006423)."], "notes_on_the_results": {"notes": ["DFT reaches this structure both by itself and after a learned potential has taken the relaxation's first steps. No distortion of lower symmetry was looked for, except any that an order of spins or orbitals brings, so the crystal may be unstable against one.", "The crystal's relaxation began in space group P-1 with 40 atoms in the primitive cell, and ended within 0.03 Å of the higher symmetry of space group C2/c.", "The strongest bonds, judged by their lengths, form separate C₁₀H₄N₂I₂F₂ groups, and the shortest contact between those is H–H at 2.27 Å. Between atoms other than H it is N–I at 2.99 Å.", "No moments survive from a start with parallel spins.", "The band gap is indirect, from the zone-boundary point k = (0, 1, 0) to a point near k = (0.76, 0.02, −0.46). The least direct gap lies at a point near k = (0.76, 0.02, −0.54). Here k is in the reciprocal axes of the conventional cell."]}, "run_times": {"relaxation_and_ground_state": ["The learned potential PET-MAD, first guess at the structure, which DFT may not use (40 atoms): 30 s on 4 vCPUs (AMD EPYC).", "r²SCAN+rVV10 single point, 3 runs (40 atoms): from 5 s (12 k-points) to 8 s (18 k-points, spin-polarised) on 16 vCPUs, summing to 20 s.", "r²SCAN+rVV10 relaxation, 5 runs (40 atoms): from 6 s (18 k-points, 2 steps) to 55 s (18 k-points, 15 steps) on 16 vCPUs, summing to 94 s.", "r²SCAN+rVV10 single point with band energies, 2 runs (40 atoms, 18 k-points): 14 s (bands at 47 k-points) and 16 s (bands at 108 k-points) on 16 vCPUs.", "r²SCAN+rVV10+SOC single point with band energies (40 atoms, 12 k-points, bands at 14 k-points): 13 s on 16 vCPUs (AMD EPYC).", "Together these used 44 vCPU-minutes."]}}